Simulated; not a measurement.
{"formula": "CH3NH3SnI3", "space_group": "Pm", "property": "electric field gradients and quadrupole couplings", "method": {"name": "r²SCAN+rVV10", "program": "dft", "known_error": "In our tests on 74 crystals, 83 quadrupole couplings of various elements lay typically 10% from the measured ones, and within 25% four times in five, though small ones can be far off."}, "notes": ["The gradients are for atoms at rest. Vzz is the tensor's principal value of largest size. A coupling is the size of eQVzz/h, for the isotope's tabulated quadrupole moment Q (Stone, IAEA, INDC(NDS)-0833, 2021). A site's number counts its element's sites in the structure's order.", "Spin–orbit coupling is left out, which can move the gradients at and beside Sn and I. In our tests it moved some heavy elements' by next to nothing, and Bi's in Bi₂Se₃ by over half.", "Our tests had no ²H, and no ¹⁴N in a molecule. Where water or a CH₃, NH₃ or NH₄ group turns, a measured coupling is an average, and can be far smaller.", "The remaining notes are on the crystal's structure and ground state.", "Another structure of this formula may hold other molecules, as an isomer does, and then isn't a form of the same compound.", "The ground state's two gaps alone don't show whether spin–orbit coupling has inverted the bands.", "With spin–orbit coupling a gap in r²SCAN+rVV10 is usually too narrow, unless the bands are inverted, so it needn't be nearer the real one than the gap without."], "caution": "The crystal's structure or ground state is in some doubt; see the notes after the results.", "structure": {"cell": {"a": 6.243, "b": 6.178, "c": 6.251, "beta": 93.44}, "sites": [["N", "1a", 0, 0, 0], ["H", "1a", 0.1607, 0, 1.0434], ["H", "1a", 0.6985, 0, 0.1332], ["H", "2c", 0.9703, 0.1347, 0.9055], ["H", "2c", 0.9039, 0.1447, 0.2841], ["Sn", "1b", 0.4181, 0.5, 0.6261], ["C", "1a", 0.8665, 0, 0.19], ["I", "1a", 0.4337, 0, 0.6406], ["I", "1b", 0.3799, 0.5, 0.152], ["I", "1b", 0.9073, 0.5, 0.6695]], "relaxed_in": "r²SCAN+rVV10", "starting_structure": "a calculated one from the Alexandria database"}, "values": {"sites": {"N": {"Vzz_1e21_V_per_m2": 1.15, "asymmetry": 0.42, "isotope": "14N", "quadrupole_coupling_size_MHz": 0.569, "highest_NQR_line_MHz": 0.486}, "H1": {"Vzz_1e21_V_per_m2": 3.19, "asymmetry": 0.02, "isotope": "2H", "quadrupole_coupling_size_MHz": 0.221, "highest_NQR_line_MHz": 0.166}, "H2": {"Vzz_1e21_V_per_m2": 2.74, "asymmetry": 0.09, "isotope": "2H", "quadrupole_coupling_size_MHz": 0.189, "highest_NQR_line_MHz": 0.146}, "H3": {"Vzz_1e21_V_per_m2": 2.91, "asymmetry": 0.02, "isotope": "2H", "quadrupole_coupling_size_MHz": 0.201, "highest_NQR_line_MHz": 0.152}, "H4": {"Vzz_1e21_V_per_m2": 2.73, "asymmetry": 0.09, "isotope": "2H", "quadrupole_coupling_size_MHz": 0.188, "highest_NQR_line_MHz": 0.145}, "Sn": {"Vzz_1e21_V_per_m2": -3.09, "asymmetry": 0.54}, "C": {"Vzz_1e21_V_per_m2": 4.54, "asymmetry": 0.01}, "I1": {"Vzz_1e21_V_per_m2": 39.7, "asymmetry": 0.02, "Vzz_axis": "along b (towards a neighbouring Sn)", "isotope": "127I", "quadrupole_coupling_size_MHz": 660, "highest_NQR_line_MHz": 198}, "I2": {"Vzz_1e21_V_per_m2": 41.4, "asymmetry": 0.06, "Vzz_axis": "along c (towards a neighbouring Sn)", "isotope": "127I", "quadrupole_coupling_size_MHz": 689, "highest_NQR_line_MHz": 207}, "I3": {"Vzz_1e21_V_per_m2": 34.8, "asymmetry": 0.18, "Vzz_axis": "along a", "isotope": "127I", "quadrupole_coupling_size_MHz": 579, "highest_NQR_line_MHz": 173}}}, "ground_state": {"method": "r²SCAN+rVV10", "program": "dft", "energy_above_hull_meV_per_atom": 41, "magnetic_order": "none"}, "notes_on_the_results": {"notes": ["By Löwdin's projections, I1's p orbital along the axis of Vzz holds 1.56 electrons, and the two across it 1.93 each on average; I2's p orbital along the axis of Vzz holds 1.55 electrons, and the two across it 1.93 each on average; I3's p orbital along the axis of Vzz holds 1.58 electrons, and the two across it 1.90 each on average. These counts move charge from anions to cations, so they compare only between sites with like neighbours, and to about 0.03 electron. In our tests such counts followed large changes of a gradient, but not always those of about 10%.", "The remaining notes are on the crystal's structure and ground state.", "The crystal's relaxation moved far from the starting structure.", "The crystal's strongest bonds, judged by their lengths, formed layers before its relaxation, and now form a three-dimensional network.", "Another structure of this formula, one from the Materials Project in space group Pnma, lies 5 meV per atom below the crystal.", "At its size, the gap in r²SCAN+rVV10 is typically 20 to 40% too narrow, by our tests, and can be under half the real one."]}, "run_times": {"this_property": ["r²SCAN+rVV10 single point with electric field gradients (12 atoms, 150 k-points): 4 s on 16 vCPUs (AMD EPYC).", "r²SCAN+rVV10 single point (12 atoms, 150 k-points): 13 s on 16 vCPUs (Intel Xeon).", "Together these used 4.5 vCPU-minutes."]}}